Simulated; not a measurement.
{"formula": "BaCa2Bi2", "space_group": "P-3m1", "property": "shifts of the vibrations at Γ with pressure", "method": {"name": "harmonic modes at Γ, from force constants by displacements in r²SCAN+rVV10, in cells with 2% less and more volume, with the shape and atoms relaxed", "program": "The DFT code, with our own scripts for the modes and their slopes", "known_error": "In our tests on 14 insulators without moments, half of 62 measured slopes, all under 10 cm⁻¹ per GPa, were met within 0.4, and nine in ten within 1.1."}, "notes": ["A Grüneisen parameter is −d ln ν/d ln V, and a slope is that times the frequency over the bulk modulus, both at zero pressure and 0 K.", "In our tests, two codes' Grüneisen parameters differed by up to 0.15 for lines above 170 cm⁻¹, and mostly by up to 0.4 for those from 90 to 150, and none under 90 was compared. For a line near 90 cm⁻¹ that pressure softens fast, they were −5.9 and −4.4.", "Polar modes are taken at their transverse frequencies.", "The vibrations are calculated without spin–orbit coupling, which can shift them with such heavy atoms.", "The remaining notes are on the crystal's structure and ground state.", "Without spin–orbit coupling, the gap in r²SCAN+rVV10 of a compound of Pb, Bi or Po can be far wider than the real one, as it is in PbTe and Bi₂Te₃.", "With spin–orbit coupling a gap in r²SCAN+rVV10 is usually too narrow, so it needn't be nearer the real one than the gap without."], "structure": {"cell": {"a": 5.243, "c": 8.428}, "sites": [["Ba", "1a", 0, 0, 0], ["Ca", "2d", "1/3", "2/3", 0.3631], ["Bi", "2d", "1/3", "2/3", 0.7525]], "relaxed_in": "r²SCAN+rVV10", "starting_structure": "a calculated one from the Open Quantum Materials Database"}, "values": {"highest_mode_slope_cm-1_per_GPa": 6.9, "highest_mode_gruneisen_parameter": 1.18, "least_gruneisen_parameter_of_modes_from_50_cm-1": 0.8, "modes": [{"frequency_cm-1": 56, "symmetry": "Eg", "allowed_in": "Raman", "gruneisen_parameter": 1.1, "slope_cm-1_per_GPa": 2.1, "kinetic_energy_and_motion": "Bi 92%"}, {"frequency_cm-1": 72, "symmetry": "Eu", "allowed_in": "infrared", "gruneisen_parameter": 2.5, "slope_cm-1_per_GPa": 5.9, "kinetic_energy_and_motion": "Ba 78%, Bi 19%"}, {"frequency_cm-1": 76, "symmetry": "A1g", "allowed_in": "Raman", "gruneisen_parameter": 1.0, "slope_cm-1_per_GPa": 2.5, "kinetic_energy_and_motion": "Bi 100%"}, {"frequency_cm-1": 87, "symmetry": "A2u", "allowed_in": "infrared", "gruneisen_parameter": 1.8, "slope_cm-1_per_GPa": 5.3, "kinetic_energy_and_motion": "Ba 69%, Bi 29%"}, {"frequency_cm-1": 159, "symmetry": "A2u", "allowed_in": "infrared", "gruneisen_parameter": 0.8, "slope_cm-1_per_GPa": 4.4, "kinetic_energy_and_motion": "Ca 85%; stretches Ca–Bi"}, {"frequency_cm-1": 159, "symmetry": "Eu", "allowed_in": "infrared", "gruneisen_parameter": 1.2, "slope_cm-1_per_GPa": 6.3, "kinetic_energy_and_motion": "Ca 85%, Bi 15%; stretches Ca–Bi"}, {"frequency_cm-1": 161, "symmetry": "A1g", "allowed_in": "Raman", "gruneisen_parameter": 1.1, "slope_cm-1_per_GPa": 6.0, "kinetic_energy_and_motion": "Ca 100%; stretches Ca–Bi"}, {"frequency_cm-1": 176, "symmetry": "Eg", "allowed_in": "Raman", "gruneisen_parameter": 1.18, "slope_cm-1_per_GPa": 6.9, "kinetic_energy_and_motion": "Ca 92%; stretches Ca–Bi"}], "bulk_modulus_GPa": 30, "percent_change_of_axes_for_1_percent_of_volume": {"a": 0.26, "c": 0.47}}, "ground_state": {"method": "r²SCAN+rVV10", "program": "dft", "energy_above_hull_meV_per_atom": 0, "magnetic_order": "none"}, "notes_on_the_results": {"notes": ["A separate calculation of its harmonic spectrum, by frozen waves, found no imaginary mode at its own wavevectors."]}, "run_times": {"this_property": ["r²SCAN+rVV10 relaxation in a fixed cell, 7 runs (5 atoms, 240 k-points): from 5 s to 12 s (both of those: 1 step) on 16 vCPUs (AMD EPYC), summing to 54 s.", "r²SCAN+rVV10 finite-difference Γ-point phonons with their ground state, 3 runs (5 atoms, 100 k-points): 10 to 20 s each on 16 vCPUs, summing to 42 s.", "Together these used 26 vCPU-minutes."]}}